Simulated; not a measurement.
{"material": "amorphous W₇₄N₂₁Al₅", "nominal_atomic_percent": {"Al": 5.0, "N": 21.0, "W": 74.0}, "how_its_cells_were_made": "The learned potential PET-MAD-S 1.6 cooled 6 melts of about 100 atoms (starting temperature 4400 to 4500 K) at 96 to 290 K/ps, with its pressure corrected to DFT's, to 45% of their starting temperature, and then to 300 K in a few ps. VASP, in r²SCAN at one k-point, without spin, then relaxed each glass's atoms and volume at 0 K. Springs keep nitrogen atoms from pairing while a cell is hot, so a real melt might lose that nitrogen as gas. So fast a quench leaves more disorder than a real glass has, and the composition may really crystallise or unmix.", "cell": "Number 5 of 6. One cell's values scatter about the glass's.", "atoms_in_the_cell": {"Al": 5, "N": 21, "W": 74}, "structure": {"method": "A learned potential's quench, relaxed in r²SCAN by VASP.", "cubic_cell_side_angstrom": 11.296, "positions_angstrom": {"Al": [[1.92, 9.99, 0.08], [5.35, 5.06, 4.3], [10.38, 9.61, 0.46], [1.06, 3.87, 4.9], [7.96, 1.98, 2.39]], "N": [[7.36, 4.33, 9.76], [10.35, 0.08, 6.04], [8.27, 6.53, 2.38], [1.08, 5.93, 5.45], [3.35, 6.61, 10.15], [9.02, 2.39, 5.56], [8.93, 4.65, 6.96], [4.2, 2.39, 6.9], [6.22, 6.58, 8.45], [2.85, 10.35, 1.69], [2.88, 8.44, 7.95], [3.99, 9.38, 5.42], [5.27, 9.97, 0.37], [11.19, 10.32, 8.92], [0.35, 8.76, 6.35], [2.53, 5.31, 7.61], [1.41, 10.48, 4.62], [5.78, 6.29, 11.17], [0.11, 8.23, 3.42], [8.92, 10.33, 1.45], [4.43, 4.53, 1.33]], "W": [[6.86, 7.28, 3.65], [3.05, 4.14, 2.89], [10.49, 9.69, 4.8], [3.38, 0.98, 1.91], [2.72, 4.56, 9.58], [2.68, 5.81, 0.8], [10.41, 5.75, 5.95], [5.85, 0.62, 0.91], [6.82, 0.52, 9.2], [5.81, 0.9, 6.51], [10.22, 0.37, 2.44], [8.54, 8.06, 5.63], [8.65, 1.03, 7.15], [7.59, 3.46, 7.91], [3.17, 5.47, 5.58], [9.49, 7.48, 10.3], [6.02, 9.69, 5.11], [7.35, 9.56, 0.13], [4.65, 9.59, 7.61], [1.61, 7.58, 10.05], [1.58, 6.73, 3.62], [10.2, 8.33, 7.7], [6.6, 8.45, 9.11], [5.52, 3.05, 2.47], [7.09, 2.93, 11.17], [9.35, 1.98, 9.42], [4.24, 3.01, 0.1], [5.52, 4.82, 9.47], [1.48, 7.15, 6.99], [1.18, 1.98, 2.89], [9.88, 3.17, 3.89], [0.51, 4.74, 2.33], [9.54, 5.37, 1.27], [1.87, 10.03, 8.88], [0.45, 7.57, 1.29], [2.07, 3.18, 7.3], [0.04, 0.61, 10.6], [5.03, 6.31, 1.9], [8.79, 0.49, 4.63], [11.2, 5.79, 8.49], [0.35, 5.35, 11.05], [8.52, 0.66, 0.19], [9.81, 7.07, 3.58], [3.08, 8.33, 1.99], [1.0, 10.07, 2.7], [5.62, 9.31, 2.29], [4.62, 8.01, 11.07], [5.92, 0.59, 3.61], [8.36, 6.49, 7.99], [2.15, 9.66, 6.27], [0.83, 1.11, 5.3], [2.45, 1.45, 9.74], [3.07, 0.68, 7.2], [7.62, 4.61, 2.94], [7.58, 9.83, 7.26], [6.02, 7.12, 6.37], [1.63, 2.92, 0.52], [4.54, 10.87, 9.96], [9.26, 10.26, 9.33], [9.23, 4.72, 10.06], [4.16, 7.7, 4.31], [10.23, 2.79, 0.83], [0.34, 3.2, 9.43], [7.38, 7.05, 0.64], [10.58, 3.26, 6.89], [7.67, 5.27, 5.53], [4.1, 6.67, 8.07], [3.88, 2.45, 4.79], [3.42, 11.22, 4.46], [0.2, 0.77, 7.84], [7.02, 2.69, 4.9], [5.27, 4.11, 6.75], [4.87, 2.29, 8.85], [8.12, 9.67, 3.13]]}}, "density": {"method": "The volume that VASP's r²SCAN gave after the learned potential's quench.", "known_error": "Against 31 measured amorphous metals it was 3% high on average, and its root-mean-square error in a change was 9%.", "g_per_cm3": 16.2}, "resistivity": {"method": "Calculated by the Kubo–Greenwood formula, in r²SCAN without spin, by our plane-wave PAW DFT code, at 500 eV on a shifted 3×3×3 mesh. The formula's delta function is broadened to a half-width of 0.1 eV at 1/e of its height. The conductivity is averaged over the axes. The structure is VASP's relaxed one, with no thermal motion, so the temperature enters only by the Fermi function. Spin–orbit coupling, localisation beyond the cell, and a real sample's impurities, voids and surfaces are left out.", "known_error": "It narrowly missed our bar on 93 measured amorphous metals with under 40% of Mn, Fe and Co. It was about 10% low on average, and the root-mean-square error of the logarithm was 26% (32% among films), against 53% for one constant. By a split made afterwards, the 71 that are based on transition metals give 21% against 28%, with 83% of clearly different pairs in the right order, where our bar is 85%. All ten that measure over 300 µΩ cm came out at 0.4 to 0.7 of that. Only one of the 93 held nitrogen, and none was a boride or phosphide of an early transition metal.", "cautions": ["Some of these results are doubtful; see the notes after them."], "at_300_k_microohm_cm": 189.0, "at_other_broadenings_microohm_cm": {"0.05 eV": 212.0, "0.2 eV": 175.0, "0.4 eV": 168.0}, "notes_on_the_results": {"cautions": ["In this cell, the program found no broadening at which the conductivity is level at 300 K.", "Among the checked alloys that were calculated at 100 to 200 µΩ cm, one constant did as well as this method (22%), so a small difference from another such alloy may not be real."]}}, "density_of_states": {"method": "Our sums over the same levels, in r²SCAN without spin, by our plane-wave PAW DFT code, each broadened by exp(−x²/s²) with s = 0.15 eV, and counting both spins.", "known_error": "It wasn't checked against measurements. A measured Sommerfeld coefficient is larger than the bare one, by the electrons' coupling to vibrations and spins.", "at_the_fermi_level_per_ev_and_atom": 0.5}, "run_times": ["r²SCAN ground state and Kubo–Greenwood sums in our DFT code (100 atoms): 207 s on 16 vCPUs (AMD EPYC)."]}